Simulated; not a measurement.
{"formula": "LaAu2ZnGa", "space_group": "I-4m2", "property": "relaxed structure and formation energy", "method": {"name": "r²SCAN", "program": "our DFT code", "known_error": "On alloys and other crystals with few anions or none in our tests, it missed measured formation enthalpies by 0.05 eV per atom and volumes by 1.5% on average. Its competing phases and elements may have used any of our builds. Put on one zero, their energies agreed within 0.13 meV per atom in nine of ten, but about one magnetic run in fifty ended in another state."}, "notes": ["The values with spin–orbit coupling rest on a further run, with no atom moved. All the others leave it out. In our tests on six compounds, our DFT code and VASP differed by 0.01 eV per atom on average in the coupling's effect on the formation energy.", "The hull is built from a list of measured and predicted phases of these elements, in the same method. Most of those were relaxed by a learned potential and then loosely by DFT, which in a few left the potential's cell as it was.", "In our tests the cohesive energies of 22 transition metals missed by 0.4 eV per atom on average, and a compound carries its elements' errors in proportion.", "The states at the Fermi level are averaged over about 0.1 eV.", "The formation energy is relative to double hcp La, fcc Au, hcp Zn and α-Ga.", "Our list of phases has no other structure of this formula, so none was compared."], "structure": {"cell": {"a": 4.361, "c": 11.048}, "sites": [["La", "2a", 0, 0, 0], ["Au", "4e", 0, 0, 0.3762], ["Zn", "2c", 0, 0.5, 0.25], ["Ga", "2d", 0, 0.5, 0.75]], "relaxed_in": "r²SCAN", "before_relaxation": {"source": "a calculated one from the Alexandria database", "space_group": "I-4m2", "cell": {"a": 4.256, "c": 11.911}, "sites": [["La", "2a", 0, 0, 0], ["Au", "4e", 0, 0, 0.3832], ["Zn", "2c", 0, 0.5, 0.25], ["Ga", "2d", 0, 0.5, 0.75]]}}, "values": {"formation_energy_eV_per_atom": -0.671, "energy_above_hull_meV_per_atom": 27, "cohesive_energy_eV_per_atom": 3.69, "band_gap_eV": 0.0, "states_at_fermi_level_per_eV_per_atom": 0.61, "unenhanced_sommerfeld_coefficient_mJ_per_K2_per_mol_of_atoms": 1.44, "density_g_per_cm3": 10.56, "volume_Å3_per_atom": 21.01, "magnetic_order": "none", "formation_energy_with_spin_orbit_eV_per_atom": -0.696, "band_gap_with_spin_orbit_eV": 0.0, "states_at_fermi_level_with_spin_orbit_per_eV_per_atom": 0.61, "dimensions_of_bonding": 3, "is_polar": false, "nearest_neighbours_Å": {"Au–Ga": 2.59, "Au–Zn": 2.59, "La–Au": 3.37}, "neighbours": {"La": "8 Au at 3.37 Å, 4 Zn at 3.52 Å and 4 Ga at 3.52 Å", "Au": "2 Zn at 2.59 Å, 2 Ga at 2.59 Å, 1 Au at 2.74 Å and 4 La at 3.37 Å", "Zn": "4 Au at 2.59 Å, 4 Ga at 3.08 Å and 4 La at 3.52 Å [distorted cuboctahedron]", "Ga": "4 Au at 2.59 Å, 4 Zn at 3.08 Å and 4 La at 3.52 Å [distorted cuboctahedron]"}, "lowest_mixture_of_other_formulas": [{"formula": "La2Au6Zn3", "space_group": "R-3c", "share_of_atoms": 0.424, "formation_energy_eV_per_atom": -0.661, "structure_is_by_analogy": true}, {"formula": "La2Au3ZnGa4", "space_group": "P-4m2", "share_of_atoms": 0.41, "formation_energy_eV_per_atom": -0.728, "structure_is_from": "Alexandria"}, {"formula": "LaAuGa", "space_group": "Imm2", "share_of_atoms": 0.108, "formation_energy_eV_per_atom": -0.905, "structure_is_from": "Alexandria"}, {"formula": "LaAu2Zn9", "space_group": "I4_1/amd", "share_of_atoms": 0.058, "formation_energy_eV_per_atom": -0.356, "structure_is_from": "Alexandria"}], "energy_above_that_mixture_meV_per_atom": 27}, "notes_on_the_results": {"notes": ["DFT reaches this structure both by itself and after a learned potential has taken the relaxation's first steps. No distortion of lower symmetry was looked for, except any that an order of spins or orbitals brings, so the crystal may be unstable against one.", "No lower state came from starting with parallel or opposed spins."]}, "run_times": {"relaxation_and_ground_state": ["The learned potential PET-MAD, first guess at the structure, which DFT may not use (5 atoms): 14 s on 4 vCPUs (Intel Xeon).", "Our DFT code, r²SCAN single point, 9 runs: from 9 s (5 atoms, 288 k-points, light settings) to 45 s (10 atoms, 144 k-points, spin-polarised, light settings) on 4 vCPUs (Intel Xeon), summing to 2.9 min.", "Our DFT code, r²SCAN single point (10 atoms, 144 k-points, spin-polarised, light settings): 13 s on 16 vCPUs (Intel Xeon).", "Our DFT code, r²SCAN relaxation, 4 runs (5 atoms): from 10 s (147 k-points, 2 steps) to 33 s (864 k-points, 5 steps) on 4 vCPUs (Intel Xeon), summing to 78 s.", "Our DFT code, r²SCAN single point with band energies (5 atoms, 512 k-points, bands at 184 k-points): 29 s on 4 vCPUs (Intel Xeon).", "Our DFT code, r²SCAN single point with density of states (5 atoms, 243 k-points, 1,944-point k-mesh for the density of states): 26 s on 4 vCPUs (Intel Xeon).", "Our DFT code, r²SCAN+SOC single point with density of states (5 atoms, 243 k-points, 1,944-point k-mesh for the density of states): 20 s on 16 vCPUs (Intel Xeon).", "Together these used 30 vCPU-minutes."]}}